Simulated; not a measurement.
{"material": "amorphous Ta₀.₉In₀.₁O₂.₄ on GaN", "family": "amorphous insulators on GaN and silicon carbide", "design": {"channel": "GaN", "host": "Ta", "guest": "In", "share": 0.1, "nitrogen": 0}, "what": "one cell of amorphous Ta₀.₉In₀.₁O₂.₄", "formula": "In3Ta27O72", "method": "Quenched from the melt with the learned potential PET-MAD, which also gave the vibrations, and relaxed with its cell in r²SCAN (our DFT code). The gap with vibrations is from one snapshot, so its difference from the gap at rest is noisy. A gap is at Γ. It passes over one filled level for every 20 anions, and up to as many empty ones that are spread over fewer than ten atoms. The optical permittivity is from r²SCAN in VASP.", "check_against_measurements": {"summary": "Barriers for holes were compared with 18 photoemission values from three groups, mostly of simple oxides on GaN. A change of insulator within one group's values was 0.63 eV off, against 1.03 eV for predicting no change, but among the metal oxides alone it was hardly better than predicting no change. Barriers for electrons failed the same check (1.6 eV off, no better than no change), and oxynitrides, the interface's own dipole and the other properties are unchecked.", "properties": {"barrier for holes": {"bar": "missed, with an error in a change of 0.63 eV, where 0.5 was allowed and predicting no change gives 1.03", "least_change_taken_as_resolved": "0.65 eV"}}, "failed": {"barrier for electrons": "an error in a change of 1.63 eV, against a bar of 0.50 and 1.60 for predicting no change"}}, "known_limit": "Against 12 measured cases on GaN and SiC, ten of this method's conduction edges were within about 0.8 eV, as often high as low. MgO's was about 3 eV too low, and that of an oxide of Al and Ti 1.5 eV too high. So a change in the barrier for electrons between insulators was no better than predicting none.", "caveats": ["By our own rule, a cell is partly crystallised if its cations' strongest Bragg peak is over half a perfect crystal's. Glassy ones have 0.15 to 0.4 of it, and some lie between.", "The hybrid's gaps of these glasses can miss those of real films by about 2 eV either way. Silica's is 9.9 eV against a measured 8.9 (Afanas'ev and Stesmans, 2000), and MgO's barriers on GaN are 2.3 eV for holes and 0.1 for electrons, against a measured 1.2 and 2.8 (Supardan and colleagues, 2019)."], "quench_ps": 14.7, "partly_crystallised": false, "density_g_cm3": 6.502, "optical_permittivity_zz": 3.652, "gap_ev": {"r2scan": 4.05, "hse06": 5.119, "dielectric_dependent_pbe0": 6.11, "dielectric_dependent_pbe0_with_vibrations": 5.768}, "cations": {"In": {"anions_around": 5.0, "median_bond_angstrom": 2.089}, "Ta": {"anions_around": 5.444, "median_bond_angstrom": 1.946}}, "largest_force_left_ev_angstrom": 0.04, "structure_from_learned_potential": {"lattice_angstrom": [[11.772, 0.0, 0.0], [0.0, 11.772, 0.0], [0.0, 0.0, 11.772]], "sites_fractional": [["O", 0.3045, 0.8741, 0.8763], ["O", 0.6699, 0.1506, 0.309], ["O", 0.8313, 0.5347, 0.9115], ["O", 0.6893, 0.8053, 0.5492], ["Ta", 0.4444, 0.5251, 0.7514], ["O", 0.2577, 0.2209, 0.7122], ["O", 0.394, 0.1652, 0.9326], ["O", 0.0654, 0.5788, 0.607], ["O", 0.2726, 0.8065, 0.6644], ["Ta", 0.1354, 0.5823, 0.7547], ["In", 0.8769, 0.5463, 0.0857], ["Ta", 0.2329, 0.1244, 0.571], ["O", 0.1885, 0.7857, 0.4052], ["O", 0.7156, 0.8278, 0.0079], ["Ta", 0.4195, 0.7734, 0.6326], ["O", 0.0801, 0.1735, 0.565], ["O", 0.5675, 0.0293, 0.8623], ["Ta", 0.3874, 0.7618, 0.9639], ["O", 0.4884, 0.8819, 0.0234], ["O", 0.8767, 0.4384, 0.2245], ["O", 0.6437, 0.0455, 0.0535], ["O", 0.2555, 0.7045, 0.0263], ["O", 0.6027, 0.0237, 0.5692], ["O", 0.3665, 0.037, 0.6384], ["Ta", 0.516, 0.0378, 0.6935], ["O", 0.319, 0.0158, 0.0613], ["Ta", 0.0861, 0.7048, 0.3074], ["Ta", 0.9373, 0.5906, 0.5123], ["O", 0.2536, 0.2273, 0.1567], ["O", 0.4781, 0.6249, 0.6223], ["O", 0.8548, 0.0324, 0.965], ["O", 0.9235, 0.4209, 0.4859], ["O", 0.5076, 0.8699, 0.7173], ["O", 0.0235, 0.5593, 0.3627], ["Ta", 0.2759, 0.3585, 0.2518], ["Ta", 0.1655, 0.5787, 0.0808], ["O", 0.4683, 0.0086, 0.3657], ["In", 0.6051, 0.9, 0.4194], ["Ta", 0.2281, 0.1362, 0.0231], ["Ta", 0.6272, 0.7453, 0.1193], ["O", 0.3214, 0.4464, 0.3895], ["O", 0.7097, 0.7179, 0.7901], ["Ta", 0.7151, 0.9668, 0.9325], ["O", 0.2094, 0.6435, 0.2285], ["O", 0.9085, 0.9014, 0.6098], ["Ta", 0.968, 0.0615, 0.605], ["Ta", 0.1693, 0.8954, 0.7868], ["Ta", 0.0033, 0.0699, 0.9096], ["Ta", 0.4812, 0.0474, 0.0208], ["O", 0.0233, 0.6405, 0.1311], ["O", 0.7781, 0.5733, 0.453], ["O", 0.0395, 0.4431, 0.0526], ["O", 0.042, 0.443, 0.7795], ["O", 0.0776, 0.0968, 0.058], ["O", 0.9879, 0.2433, 0.9156], ["O", 0.132, 0.9858, 0.6549], ["O", 0.8575, 0.6545, 0.6587], ["O", 0.1146, 0.7347, 0.7919], ["O", 0.1736, 0.0593, 0.8707], ["O", 0.2686, 0.4596, 0.1312], ["O", 0.5007, 0.1991, 0.7359], ["O", 0.4214, 0.6744, 0.8346], ["Ta", 0.0796, 0.3693, 0.9159], ["Ta", 0.3742, 0.2672, 0.8038], ["O", 0.7307, 0.6313, 0.1352], ["Ta", 0.3105, 0.8935, 0.3836], ["O", 0.612, 0.8092, 0.2607], ["O", 0.2798, 0.5542, 0.7105], ["O", 0.743, 0.2947, 0.4468], ["O", 0.7613, 0.9766, 0.3793], ["O", 0.5124, 0.2246, 0.4678], ["O", 0.3999, 0.4153, 0.8634], ["O", 0.4244, 0.296, 0.2944], ["O", 0.9629, 0.7359, 0.4517], ["O", 0.496, 0.6739, 0.0615], ["O", 0.6, 0.5175, 0.8019], ["O", 0.957, 0.0462, 0.4319], ["O", 0.9516, 0.1015, 0.7574], ["O", 0.2396, 0.03, 0.4357], ["O", 0.0029, 0.8267, 0.2517], ["Ta", 0.7842, 0.8133, 0.6693], ["Ta", 0.752, 0.5663, 0.7803], ["O", 0.172, 0.5368, 0.9168], ["O", 0.5628, 0.4506, 0.4765], ["O", 0.8266, 0.137, 0.5701], ["O", 0.9151, 0.2297, 0.327], ["Ta", 0.5142, 0.1532, 0.3163], ["O", 0.421, 0.3926, 0.646], ["Ta", 0.9682, 0.381, 0.3344], ["Ta", 0.7173, 0.436, 0.5061], ["O", 0.482, 0.1314, 0.1572], ["In", 0.9092, 0.8874, 0.3842], ["O", 0.2183, 0.2872, 0.9272], ["O", 0.1229, 0.3532, 0.3025], ["O", 0.3252, 0.8769, 0.2386], ["O", 0.436, 0.8214, 0.4782], ["Ta", 0.8074, 0.1409, 0.4093], ["O", 0.0265, 0.9118, 0.8641], ["O", 0.2951, 0.2487, 0.4956], ["O", 0.7549, 0.4493, 0.6603], ["Ta", 0.4223, 0.3572, 0.4813], ["O", 0.7458, 0.9326, 0.7726]]}, "structure_after_r2scan": {"lattice_angstrom": [[12.009, 0.031, -0.388], [0.031, 12.111, -0.277], [-0.388, -0.277, 11.226]], "sites_fractional": [["O", 0.2935, 0.8528, 0.914], ["O", 0.6488, 0.1661, 0.3484], ["O", 0.8428, 0.5553, 0.8979], ["O", 0.6553, 0.8148, 0.5444], ["Ta", 0.4422, 0.5463, 0.7764], ["O", 0.2919, 0.2589, 0.6686], ["O", 0.3929, 0.1394, 0.9198], ["O", 0.0474, 0.5707, 0.6134], ["O", 0.2753, 0.8084, 0.6803], ["Ta", 0.1411, 0.5603, 0.7603], ["In", 0.8787, 0.5461, 0.0787], ["Ta", 0.263, 0.1474, 0.5279], ["O", 0.1733, 0.8189, 0.3532], ["O", 0.7272, 0.8352, 0.0077], ["Ta", 0.4121, 0.7928, 0.6263], ["O", 0.1235, 0.1206, 0.5825], ["O", 0.5806, 0.0378, 0.8716], ["Ta", 0.3764, 0.7654, 0.0259], ["O", 0.5025, 0.8828, 0.0344], ["O", 0.8585, 0.4244, 0.1974], ["O", 0.6531, 0.0391, 0.0776], ["O", 0.251, 0.6774, 0.0488], ["O", 0.603, 0.0416, 0.5702], ["O", 0.3704, 0.0527, 0.627], ["Ta", 0.517, 0.0539, 0.6953], ["O", 0.3399, 0.0204, 0.0792], ["Ta", 0.0577, 0.705, 0.2934], ["Ta", 0.9273, 0.6079, 0.5073], ["O", 0.2494, 0.2231, 0.1543], ["O", 0.4676, 0.6528, 0.6507], ["O", 0.864, 0.0424, 0.9872], ["O", 0.905, 0.4368, 0.476], ["O", 0.4994, 0.8928, 0.7175], ["O", 0.9916, 0.5657, 0.3475], ["Ta", 0.2618, 0.3411, 0.2717], ["Ta", 0.1674, 0.5596, 0.0981], ["O", 0.4682, 0.0047, 0.336], ["In", 0.6088, 0.9251, 0.4133], ["Ta", 0.2419, 0.1215, 0.0153], ["Ta", 0.6442, 0.7541, 0.1211], ["O", 0.32, 0.4489, 0.409], ["O", 0.6976, 0.7359, 0.7815], ["Ta", 0.7268, 0.9738, 0.9463], ["O", 0.1898, 0.6217, 0.2586], ["O", 0.8773, 0.9024, 0.5801], ["Ta", 0.9912, 0.0334, 0.6029], ["Ta", 0.1611, 0.8682, 0.8059], ["Ta", 0.0081, 0.0512, 0.9249], ["Ta", 0.4956, 0.0427, 0.0247], ["O", 0.0227, 0.6395, 0.1249], ["O", 0.7721, 0.5865, 0.443], ["O", 0.0392, 0.442, 0.0432], ["O", 0.0536, 0.4139, 0.7689], ["O", 0.1054, 0.0684, 0.0688], ["O", 0.02, 0.2226, 0.9286], ["O", 0.0902, 0.9173, 0.6602], ["O", 0.8477, 0.6771, 0.6504], ["O", 0.1223, 0.7095, 0.8075], ["O", 0.1781, 0.0371, 0.865], ["O", 0.2645, 0.4448, 0.1476], ["O", 0.5075, 0.209, 0.7495], ["O", 0.4101, 0.6602, 0.887], ["Ta", 0.0938, 0.3541, 0.9137], ["Ta", 0.3758, 0.2674, 0.8122], ["O", 0.7417, 0.6387, 0.1253], ["Ta", 0.3084, 0.8891, 0.3399], ["O", 0.6551, 0.817, 0.2718], ["O", 0.2793, 0.5435, 0.7071], ["O", 0.7516, 0.2932, 0.4804], ["O", 0.7584, 0.9981, 0.3751], ["O", 0.4451, 0.2158, 0.4855], ["O", 0.414, 0.4114, 0.8617], ["O", 0.4238, 0.3038, 0.2948], ["O", 0.9776, 0.7438, 0.4499], ["O", 0.5053, 0.6846, 0.0994], ["O", 0.6016, 0.5414, 0.8237], ["O", 0.9619, 0.0425, 0.4266], ["O", 0.9643, 0.0752, 0.7627], ["O", 0.2647, 0.03, 0.4022], ["O", 0.9588, 0.814, 0.2326], ["Ta", 0.7679, 0.824, 0.6611], ["Ta", 0.74, 0.5888, 0.7785], ["O", 0.186, 0.5077, 0.9201], ["O", 0.5766, 0.4405, 0.4318], ["O", 0.8554, 0.136, 0.582], ["O", 0.9092, 0.2394, 0.3358], ["Ta", 0.5, 0.1585, 0.3201], ["O", 0.4579, 0.4316, 0.635], ["Ta", 0.9555, 0.3872, 0.3204], ["Ta", 0.7285, 0.4432, 0.4912], ["O", 0.4949, 0.1533, 0.1512], ["In", 0.8904, 0.8895, 0.3746], ["O", 0.2357, 0.2717, 0.9153], ["O", 0.1021, 0.375, 0.2814], ["O", 0.3446, 0.8346, 0.1912], ["O", 0.4061, 0.8245, 0.459], ["Ta", 0.8136, 0.1494, 0.4238], ["O", 0.0301, 0.8944, 0.8941], ["O", 0.2324, 0.2497, 0.4129], ["O", 0.7369, 0.4734, 0.6531], ["Ta", 0.4424, 0.3783, 0.4786], ["O", 0.7519, 0.941, 0.7783]]}, "run_times": ["r²SCAN and HSE06 on the channel's crystal in our DFT code (4 atoms): 11 s on 16 vCPUs (Intel Xeon).", "melt, quench and vibrations of the glass with PET-MAD, 6 runs (102 atoms): 977 to 1,163 s each on 4 vCPUs (Intel Xeon).", "r²SCAN relaxation of the glass in our DFT code, 6 runs (102 atoms): 359 to 1,834 s each on 16 vCPUs (Intel Xeon).", "levels of the glass in our DFT code, once with HSE06 and twice with dielectric-dependent PBE0, 6 runs (102 atoms): 379 to 1,268 s each on 16 vCPUs (Intel Xeon).", "melt and quench of the insulator on the channel with PET-MAD, 10 runs (279 atoms): 822 to 1,448 s each on 16 vCPUs (AMD EPYC, Intel Xeon).", "r²SCAN relaxation of the stack in our DFT code, 10 runs (369 atoms): 423 to 1,060 s each on 16 vCPUs (Intel Xeon)."]}